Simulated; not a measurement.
{"compound": "Zr(C14H18Si2)(NEt2)2", "formula": "C22H38N2Si2Zr", "g_per_mol": 478.0, "ligands_with_charges_guessed_from_their_bond_lengths": {"C14H18Si2": "C[Si]1(C)c2ccc[c-]2[Si](C)(C)c2ccc[c-]21, bound by 10 C", "NEt2": "CC[N-]CC, bound by 1 N"}, "crystal": "The start is a measured structure (at 243 K, Peckham et al., 2001, doi:10.1021/om001023p; COD 4077258). As it's used here, it's in P2_1/c and is made of molecules, with 4 C22H38N2Si2Zr in a primitive cell.", "method": "Plane-wave PAW DFT in VASP 6.6.1, at 520 eV, without spin–orbit coupling. rev-vdW-DF2 relaxed the crystal, with its cell and in its starting symmetry unless a mode at Γ proved clearly unstable, and the free molecule. r²SCAN-D4, r²SCAN+rVV10 and, in all but the dearest crystals, PBE0-D4 are single points on those structures. The compound is taken to stay this crystal and to evaporate whole: melting, other crystal forms, the loss of a ligand and decomposition weren't calculated, so a value doesn't show that it can be sublimed. Each molecule is in a cube that keeps it over 9 Å from its images, with a dipole correction. The crystal's k-mesh is 2×2×1 for its energies, in a primitive cell of 7.9×9.1×32.2 Å, and repeats over at least 10.5 Å for its relaxation. PBE0's exact exchange is cut off at 7 Å in both phases. No larger or smaller molecule was tried in the vapour. Its vibrations weren't calculated, so it has no vapour pressure, and the crystal's stability is untested.", "known_errors": ["In a check against measurements, rev-vdW-DF2 met our marks for enthalpies and temperatures, but missed our mark for changes between like compounds. They're mostly halides, carbonyls, cyclopentadienyls and β-diketonates, with no amide or alkoxide. Some vibrations, single points and gases' shapes were redone after its first scores.", "On 69 measured crystals the enthalpy's mean error was 13% in rev-vdW-DF2, 13% in r²SCAN-D4, 19% in r²SCAN+rVV10 and 11% in PBE0-D4, with biases of +8%, +3%, +17% and +3%. Part of that is the measurements', as two of one compound differ by 13% on average, in the 39 that have several. In rev-vdW-DF2 the change between 92 like pairs was off by 14 kJ/mol (81% of its mean size), with the right sign in 40 of the 53 changes of 10 kJ/mol or more.", "On 29, the kelvins at which a measured pressure is reached were off by 8%, 12%, 8% and 12%, in that order of methods, and the pressures by a mean 1.0, 1.6, 1.0 and 1.7 powers of ten. For the 16 metal-organics, hypothetical packings included, log10 of the calculated pressure over the measured one averaged +1.2, +1.9, +0.1 and +2.4, and 9 M(acac)3's entropies of sublimation were 12 to 20% too high, which r²SCAN+rVV10's high enthalpies offset.", "Hypothetical packings were off by 24% in 25 enthalpies and 15% in 6 temperatures, in rev-vdW-DF2. The worst temperature, ZrBr4's, was off by -44%.", "A second DFT program, our DFT code, repeated 44 early crystals' static energies on the same structures. It differed by a mean 1.5% in r²SCAN+rVV10, but was always lower in rev-vdW-DF2: by 4 to 7% for compounds with carbon, and by up to 18% for halides.", "In small crystals, 680 eV (six tested) or finer grids (five) moved the static energies by 0.6% at most. Another 3 Å on the least vacuum and the mesh's least repeat (eleven) moved them by up to 0.3%, or 2% in SbI3. A larger cell for the vibrations moved six crystals' entropies by up to 1.6%, and their lowest optical modes by up to 7%, but in 39 whose first cell had forces of over 0.04 eV/Å it moved the entropy by up to 6%, and in 17 of those a low mode by 10 to 58%. ", "For a random 30 early molecules of over 35 atoms, a longer search of the gas's shapes, from another seed, gained at most 0.6 kJ/mol (0.3% of the static energy). "], "spin": {"net_unpaired_electrons": "0", "about": "No other spin of the crystal's own molecule was calculated."}, "sublimation": [{"change": "Zr(C14H18Si2)(NEt2)2, crystal → Zr(C14H18Si2)(NEt2)2, gas", "static_energy_kJ_per_mol": {"rev-vdW-DF2": 147.4, "r²SCAN-D4": 125.3, "r²SCAN+rVV10": 149.3, "PBE0-D4": 119.5, "range": "29.8 kJ/mol, 22% of their mean size"}, "enthalpy_at_298_K_kJ_per_mol_guessed_as_2RT_less": {"rev-vdW-DF2": 142.5, "r²SCAN-D4": 120.3, "r²SCAN+rVV10": 144.3, "PBE0-D4": 114.5, "range": "29.8 kJ/mol, 23% of their mean size"}}], "parts_of_the_first_static_energy_kJ_per_mol": {"parting_the_rigid_molecules_in_rev-vdW-DF2": 154.7, "their_relaxing_in_the_gas_in_rev-vdW-DF2": -7.2, "the_D4_term_of_r²SCAN-D4": 91.7, "the_D4_term_of_PBE0-D4": 145.3}, "in_rev-vdW-DF2": {"mean_bonds_Å": {"measured": {"Zr–N": 2.096, "Zr–C": 2.591}, "relaxed_crystal": {"Zr–N": 2.121, "Zr–C": 2.593}, "gas": {"Zr–N": 2.119, "Zr–C": 2.59}}, "crystal": {"density_g_per_cm3": 1.382, "short_contacts_between_molecules_Å": {"C···H": 2.68, "H···H": 2.14, "Si···H": 3.2}, "space_group": "P2_1/c", "hall_symbol": "-P 2ybc", "cell_Å_and_degrees": [7.874, 9.076, 32.197, 90.0, 93.565, 90.0], "fractional_sites": "Zr 0.1193 0.1850 0.8837; Si 0.8548 0.4282 0.8406; Si 0.9045 0.0755 0.7981; N 0.2094 0.3103 0.9361; N 0.2686 0.9927 0.8944; C 0.1252 0.2640 0.0088; C 0.4689 0.4756 0.9366; C 0.3350 0.8929 0.9668; C 0.4464 0.8288 0.8500; C 0.1321 0.3720 0.9723; C 0.3961 0.3197 0.9414; C 0.2263 0.8830 0.9257; C 0.4371 0.9620 0.8792; C 0.8974 0.5830 0.8784; C 0.6988 0.4931 0.7980; C 0.7314 0.1022 0.7560; C 0.9939 0.8853 0.7938; C 0.3458 0.2910 0.8332; C 0.8540 0.0882 0.9240; C 0.2260 0.4030 0.8402; C 0.8199 0.2373 0.9134; C 0.2578 0.1756 0.8110; C 0.8621 0.0087 0.8863; C 0.0625 0.3577 0.8233; C 0.8077 0.2531 0.8693; C 0.0829 0.2135 0.8044; C 0.8351 0.1073 0.8521; H 0.0621 0.3144 0.0349; H 0.2537 0.2298 0.0205; H 0.0537 0.1644 0.9989; H 0.6036 0.4803 0.9483; H 0.4000 0.5576 0.9544; H 0.4620 0.5107 0.9038; H 0.2897 0.8127 0.9895; H 0.3271 0.0042 0.9802; H 0.4701 0.8685 0.9630; H 0.5783 0.8139 0.8409; H 0.3640 0.8431 0.8213; H 0.4082 0.7260 0.8650; H 0.0024 0.4109 0.9636; H 0.2022 0.4722 0.9835; H 0.4538 0.2455 0.9190; H 0.4399 0.2760 0.9724; H 0.2358 0.7694 0.9131; H 0.0928 0.8966 0.9329; H 0.5306 0.9449 0.9059; H 0.4840 0.0594 0.8632; H 0.7801 0.6214 0.8920; H 0.9523 0.6767 0.8621; H 0.9899 0.5501 0.9038; H 0.6611 0.4074 0.7751; H 0.7569 0.5842 0.7811; H 0.5821 0.5357 0.8109; H 0.6447 0.1939 0.7619; H 0.6545 0.0004 0.7539; H 0.7838 0.1189 0.7254; H 0.8904 0.8033 0.7918; H 0.0817 0.8595 0.8208; H 0.0626 0.8739 0.7653; H 0.4809 0.2924 0.8429; H 0.8671 0.0427 0.9553; H 0.2519 0.5057 0.8569; H 0.8054 0.3261 0.9356; H 0.3148 0.0726 0.8015; H 0.8875 0.8912 0.8838"}, "gas": {"Zr(C14H18Si2)(NEt2)2": {"search": "The learned potential OrbMol-v2 relaxed 40 shaken starts, with any groups turned, and no other isomer tried. DFT relaxed the shape that it has in the crystal's start, and the potential's lowest. The second ended lower, by 1.3 kJ/mol.", "ligand_atoms_at_bonding_distance": "Zr has 10 C and 2 N", "dipole_D": 0.18, "structure_Å": "Zr -0.383 -0.175 -0.034; Si 2.268 1.049 -1.525; Si 2.054 0.808 1.945; N -1.525 -0.625 -1.755; N -1.771 -0.819 1.440; C -1.669 -2.813 -2.979; C -3.342 0.957 -2.582; C -3.081 -2.865 0.779; C -2.579 0.177 3.620; C -1.286 -1.329 -3.012; C -2.921 -0.181 -1.642; C -2.024 -2.245 1.703; C -2.795 -0.010 2.112; C 1.745 0.997 -3.327; C 4.023 1.715 -1.441; C 3.749 1.584 2.183; C 1.369 0.344 3.629; C -1.248 2.352 0.097; C 0.867 -2.533 -0.102; C -0.354 2.253 -0.993; C 1.367 -1.754 -1.177; C -0.506 2.102 1.284; C 1.221 -1.876 1.101; C 0.945 1.915 -0.506; C 2.021 -0.601 -0.660; C 0.846 1.833 0.945; C 1.927 -0.676 0.791; H -2.733 -2.948 -2.731; H -1.076 -3.352 -2.225; H -1.493 -3.283 -3.961; H -3.213 0.690 -3.642; H -2.761 1.870 -2.391; H -4.408 1.193 -2.431; H -4.045 -2.339 0.852; H -3.255 -3.921 1.046; H -2.744 -2.818 -0.267; H -3.421 0.735 4.062; H -1.653 0.733 3.823; H -2.509 -0.789 4.144; H -0.227 -1.240 -3.296; H -1.842 -0.842 -3.839; H -3.110 0.134 -0.602; H -3.605 -1.044 -1.802; H -2.339 -2.387 2.756; H -1.093 -2.818 1.593; H -3.793 -0.473 1.959; H -2.862 0.981 1.639; H 2.350 0.267 -3.890; H 1.904 1.983 -3.793; H 0.685 0.732 -3.447; H 4.598 1.310 -2.290; H 4.546 1.426 -0.521; H 4.037 2.814 -1.519; H 4.047 2.225 1.343; H 4.525 0.816 2.327; H 3.726 2.213 3.087; H 2.087 -0.295 4.170; H 0.417 -0.200 3.545; H 1.201 1.243 4.244; H -2.308 2.597 0.037; H 0.321 -3.471 -0.191; H -0.618 2.371 -2.042; H 1.261 -2.002 -2.230; H -0.912 2.099 2.294; H 0.965 -2.210 2.105"}}}, "run_times": ["r²SCAN single point on a molecule, to choose its spin, in VASP (65 atoms): 81 s on 16 vCPUs (Intel Xeon).", "rev-vdW-DF2 relaxation of a crystal and its cell in VASP (260 atoms): 4,520 s on 32 vCPUs (AMD EPYC).", "single points on a crystal, up to r²SCAN+rVV10, in VASP (260 atoms): 744 s on 32 vCPUs (AMD EPYC).", "single points on a crystal, up to PBE0, in VASP (260 atoms): 5,771 s on 32 vCPUs (AMD EPYC).", "rev-vdW-DF2 single point on a molecule in its crystal's shape, in VASP (65 atoms): 193 s on 16 vCPUs (Intel Xeon).", "a search of a molecule's shapes, with the learned potential OrbMol-v2 (65 atoms): 372 s on 8 vCPUs (Intel Xeon).", "rev-vdW-DF2 relaxation of a molecule in VASP, 2 runs (65 atoms): 1,396 to 4,583 s each on 16 vCPUs (AMD EPYC).", "single points on a molecule, up to r²SCAN+rVV10, in VASP (65 atoms): 626 s on 16 vCPUs (Intel Xeon).", "single points on a molecule, up to PBE0, in VASP (65 atoms): 397 s on 16 vCPUs (Intel Xeon)."]}